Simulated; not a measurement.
{"formula": "Rb3NaTh3S8", "space_group": "R-3m", "property": "spin–orbit splittings at the band edges", "method": {"name": "r²SCAN with spin–orbit coupling", "program": "dft", "known_error": "In our tests on 11 semiconductors with no atom heavier than tellurium, r²SCAN's split-off energies were typically 5% under the measured ones (in Carrier and Wei, arXiv:cond-mat/0403409), while its gaps are usually too narrow, and its spin splittings have had only one test against measurement (Sakano et al., arXiv:1205.3005)."}, "notes": ["The bands, and so the gap, were made self-consistent with spin–orbit coupling, with no atom moved.", "The crystal has an inversion, which with time reversal keeps every level twofold, so no band's spins are split.", "Coordinates of k are in the reciprocal axes of the conventional cell.", "The remaining notes are on the crystal's structure and ground state.", "The gap in r²SCAN+rVV10 is typically 20 to 30% too narrow, by our tests."], "values": {"r²SCAN_gap_without_the_coupling_eV": 2.64, "r²SCAN_gap_with_the_coupling_eV": 2.63, "valence_top_at": "zone-boundary point k = (0, 0.5, 1)", "conduction_bottom_at": "Γ", "valence_spin_splitting_meV": 0, "valence_spin_splitting_coefficient_α_eV_Å": 0, "conduction_spin_splitting_meV": 0, "conduction_spin_splitting_coefficient_α_eV_Å": 0}, "structure": {"cell": {"a": 8.359, "c": 22.788}, "sites": [["Rb", "9d", 0.5, 0, 0.5], ["Na", "3a", 0, 0, 0], ["Th", "9e", 0.5, 0, 0], ["S", "6c", 0, 0, 0.2659], ["S", "18h", 0.1578, 0.8422, 0.6026]], "relaxed_in": "r²SCAN+rVV10", "starting_structure": "a calculated one from the Alexandria database"}, "ground_state": {"method": "r²SCAN+rVV10", "program": "dft", "energy_above_hull_meV_per_atom": 73, "magnetic_order": "none"}, "notes_on_the_results": {"notes": ["Without the coupling, the conduction edge at Γ has three levels within 51 meV. With it, the second pair of levels there lies under 1 meV higher than the first, and the third 52 meV higher. The closest fit to one threefold level has a split-off energy of under 1 meV. That doesn't count as a value, since they may be unrelated f levels of Th.", "Without the coupling, the valence edge isn't a threefold level that lies clear of the other bands, so it gets no split-off energy."]}, "run_times": {"this_property": ["r²SCAN single point, 2 runs (15 atoms): 15 s (25 k-points) and 21 s (108 k-points) on 4 vCPUs (Intel Xeon).", "r²SCAN single point with band energies (15 atoms, 25 k-points, bands at 35 k-points): 9 s on 16 vCPUs (Intel Xeon).", "r²SCAN single point with band energies (15 atoms, 25 k-points, bands at 20 k-points): 40 s on 4 vCPUs (Intel Xeon).", "r²SCAN+SOC single point with band energies (15 atoms, 25 k-points, with a search for the band edges over many further k-points): 19 s on 16 vCPUs (Intel Xeon).", "Together these used 13 vCPU-minutes."]}}